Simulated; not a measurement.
{"formula": "Cu2InGaO4", "space_group": "P-3m1", "property": "point defect", "of": {"defect": "In on Cu's site"}, "method": {"name": "HSE06 supercell at one k-point, with the atoms held where r²SCAN left them after a search in PBEsol, and corrected for its size", "program": "VASP 6.6.1, with our DFT code for the band gap and the permittivities, and pydefect 0.10.1 for the correction"}, "notes": ["Charges from +2 to 0 were calculated, in a supercell of 96 atoms whose images lie 10.9 Å apart. There, at one mean-value k-point, away from Γ, VASP relaxed eight defect structures with PBEsol, and then, with r²SCAN, the best at each charge that the defect held. A relaxation stops, often at its first step in the second functional, once it is predicted to gain under 4 meV more in the first or 8 meV in the second, and that gain is counted. One that runs out of steps may have up to 50 meV left. The size correction (after Kumagai and Oba) uses a static permittivity of 6.7 to 11.0 by axis.", "Only the nearest neighbours are listed, so longer bonds may be left out.", "The remaining notes are on the crystal's structure and ground state.", "r²SCAN binds monovalent Cu in oxides too weakly against divalent Cu and the metal, by about 0.1 eV for each Cu atom in our test against measurement. So it makes Cu₂O unstable against CuO and Cu, though the real one is stable.", "r²SCAN puts Cu's and Ag's filled d levels too high, so such a compound's gap is typically 0.8 to 1.5 eV too narrow, and can close."], "caution": "Some of these results are doubtful; see the notes after them.", "values": {"host_band_gap_eV": 1.86, "stable_charges": [2, 1, 0], "further_charges_may_be_stable": true, "transition_levels": [{"charges": "+2/+1", "above_valence_band_eV": 0.46, "below_conduction_band_eV": 1.4}, {"charges": "+1/0", "above_valence_band_eV": 1.17, "below_conduction_band_eV": 0.7}]}, "structure": {"cell": {"a": 3.132, "c": 11.548}, "sites": [["Cu", "2d", "1/3", "2/3", 0.2584], ["In", "1a", 0, 0, 0], ["Ga", "1b", 0, 0, 0.5], ["O", "2d", "1/3", "2/3", 0.0992], ["O", "2d", "1/3", "2/3", 0.4177]], "relaxed_in": "r²SCAN", "starting_structure": "a calculated one from the Open Quantum Materials Database"}, "ground_state": {"method": "r²SCAN", "program": "our DFT code", "energy_above_hull_meV_per_atom": 66, "magnetic_order": "none"}, "notes_on_the_results": {"notes": ["VASP then ran HSE06 on three of the defect's structures and on the perfect cell, with the atoms held. Those are the states that were stable in r²SCAN or might become so, and the hybrid hasn't tested any other charge. The valence-band top is the perfect cell's highest level, moved by r²SCAN's step from its k-point to the true top, and the gap of 1.9 eV is HSE06's by our DFT code.", "As the Fermi level rises through the gap, the defect's charge goes from +2 to +1, then 0. (+2/+1) lies 0.46 eV above the valence-band top and 1.40 eV below the conduction-band bottom. (+1/0) lies 1.17 eV above the valence-band top and 0.70 eV below the conduction-band bottom. No negative state was found to be stable in the gap.", "Counting from the valence-band top, the study from r²SCAN's energies, in the same gap, has (+2/+1) at 0.66 eV; (+1/0) at 1.24 eV.", "At a charge of +2, it has 2 O at 2.03 Å, where Cu had 2 O at 1.84 Å, and lies 0.8 Å off the site. At a charge of +1, with one unpaired electron and 58% of the atoms' spin on one In and two Cu, it has 2 O at 2.09 Å, where Cu had 2 O at 1.84 Å, and lies 0.9 Å off the site. At a charge of 0, it has 2 O at 2.16 Å, where Cu had 2 O at 1.84 Å, and lies 0.9 Å off the site.", "No run was made at a negative charge, since the search stops where PBEsol shows no level of the defect's own for more electrons, so such a state isn't ruled out."], "on_the_method": {"known_error": "This sort of defect wasn't checked systematically, but donors' levels deeper than 0.1 eV were 0.3 eV from measured ones on average, and anion vacancies' 0.5 eV."}}, "run_times": {"this_property": ["Our DFT code, r²SCAN single point (8 atoms, 144 k-points): 7 s on 4 vCPUs (Intel Xeon Platinum 8488C).", "Our DFT code, HSE06 single point with band energies (8 atoms, 225 k-points, bands at 3 k-points): 48 s on 16 vCPUs (AMD EPYC).", "Our DFT code, r²SCAN single point with band energies (8 atoms, 225 k-points, bands at 4 k-points): 7 s on 4 vCPUs (AMD EPYC).", "Our DFT code, r²SCAN DFPT Γ-point phonons, permittivity and Born charges with their ground state (8 atoms, 225 k-points, further k-points of its own for the field's response): 33 s on 16 vCPUs (AMD EPYC).", "pydefect, finite-size charge corrections, 8 runs: 2 to 3 s each on 4 vCPUs, summing to 19 s.", "Its runs, timed or not, include those on the perfect crystal, and the semilocal search for the defect's structures."]}}